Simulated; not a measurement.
{"material": "amorphous SiO₂/largely crystalline HfO₂ with an oxide layer of 75% V and 25% Ca", "family": "dipole layers between amorphous silica and largely crystalline hafnia", "design": {"dopant": "Ca", "codopant": "V", "share": 75}, "added_cations_1e14_per_cm2": {"Ca": 1.81, "V": 5.44}, "method": "Learned potentials made this structure. NEP89 quenched the two films, and PET-MAD relaxed them, and then, with every mass set to 25 u, melted the middle of the stack at 5000 K, held it at 3200 K for 4.5 ps, cooled it to 1400 K in 9 ps and then to 100 K, and relaxed it. r²SCAN at 500 eV (PAW, Γ point, dipole correction) then relaxed it for up to 12 steps, towards 0.12 eV/Å. Atoms tagged 0 stayed where the potentials put them, and those tagged 2 moved as one body. The undoped stacks' and crystalline oxides' values were calculated beforehand in the DFT code, with the same PAW files. A threshold shift is the vacuum step of a blank, which is the same stack with a layer of HfO₂, less this stack's.", "check_against_measurements": "This method missed its check: for six elements, differences between mean shifts were 0.32 V off, where 0.25 was allowed and predicting no change gives 0.44. That supports a large change's direction, and not its size. The other quantities are unchecked. No measured shift was compared for Ca. No measured shift was compared for V.", "limits": "There is no silicon channel, gate metal or fixed charge, and the layer was put at the interface by hand. The potentials have no explicit long-range electrostatics. PET-MAD's energies favour large dipoles more than r²SCAN's do, so it probably exaggerates differences between layers. The slab's free faces can set its gap. The melt's height is fixed by an assumed volume for each oxide, which the added thickness mostly repeats.", "note": "This is one small glass. Its step scatters from glass to glass by 0.6 to 1.2 V, depending on the layer, so only the mean of many is a prediction. A state's shares are as the DFT code divides it among the atoms, and another division would give other shares.", "zero_of_the_shifts": "The blank only adds HfO₂ to HfO₂, which should shift nothing, yet its vacuum step lies 0.26 ± 0.05 V from that of the stack with no layer, for an unknown cause. So the zero of these shifts is unsure by about that much, and those from the blank were mostly more negative than the measured ones.", "threshold_shift_of_all_cells_V": {"mean": -0.392, "standard_error": 0.072, "cells": 125, "mean_from_the_stack_with_no_layer": -0.116}, "r2SCAN": {"vacuum_step_hafnia_less_silica_eV": -0.313, "slab_gap_eV": 1.693, "highest_filled_state_shares": {"O": 0.94, "Si": 0.0, "Hf": 0.05, "V": 0.0, "Ca": 0.0}, "lowest_empty_state_shares": {"O": 0.24, "Si": 0.0, "Hf": 0.02, "V": 0.74, "Ca": 0.0}, "threshold_shift_V": -1.31, "largest_force_left_eV_per_angstrom": 0.064, "dopants": {"Ca": {"effective_coordination_number": 4.1, "oxygen_bond_angstrom": 2.312, "share_of_its_oxygens_on_Si": 0.5, "share_of_its_oxygens_on_Hf": 0.25}, "V": {"effective_coordination_number": 3.88, "oxygen_bond_angstrom": 1.73, "share_of_its_oxygens_on_Si": 0.17, "share_of_its_oxygens_on_Hf": 0.62}}, "Si_O_Si_bridges": 44, "oxygens_on_one_Si": 8, "O_O_bonds": 0}, "structure_from_the_learned_potentials": {"cell_angstrom": [10.5, 10.5, 29.0], "elements": "O Si O Si O O O Si Si Si Si O O O O O O O Si O O O O O O O O Si Si O O O Si Si Si Si O O O O O Si O Si Si O O Si O O O Si Si Si O O Si O O O O O O O O O O Si Si O O Si O O O O Hf O Hf O Hf O O O O O O O Hf O O O O Hf O Hf Hf Hf Hf Hf O O O O O O O O Hf Hf O O O O O O O O Hf Hf O O Hf O Hf O O Hf O Hf O Hf O O Hf O Hf O Hf Hf O Hf O O V Ca V O V Ca O O O O V O O O O O O V O O O O V O O", "tags": "1110001101110111100011001101110100101100111100011110000000010000010000011221121111111212211212212211222212111121112221121222222221121121221211221111111111111111111111111", "positions_angstrom": [[2.038, 6.082, 13.625], [6.09, 9.65, 12.521], [6.276, 2.932, 9.242], [8.991, 2.382, 6.109], [5.299, 9.043, 7.008], [9.316, 6.219, 5.023], [4.941, 8.846, 11.664], [7.836, 1.32, 11.628], [4.609, 7.704, 7.591], [0.545, 4.791, 10.216], [6.116, 3.55, 12.772], [2.458, 8.404, 10.565], [9.418, 9.768, 7.37], [8.969, 0.843, 12.722], [7.052, 5.498, 9.547], [3.792, 6.528, 11.574], [4.433, 4.976, 9.318], [3.86, 3.095, 7.896], [1.38, 1.75, 6.468], [6.755, 5.609, 5.015], [0.53, 3.356, 11.08], [4.597, 7.742, 9.229], [10.026, 8.776, 5.022], [5.055, 3.831, 5.756], [5.802, 4.439, 11.45], [8.258, 1.478, 10.056], [8.08, 2.36, 7.463], [3.968, 7.908, 10.744], [2.46, 5.75, 12.159], [0.375, 9.224, 12.056], [10.437, 7.407, 7.22], [7.449, 2.735, 12.354], [5.292, 5.45, 5.689], [2.692, 6.386, 6.04], [2.608, 0.931, 9.203], [8.342, 5.941, 8.648], [7.46, 8.735, 12.462], [9.656, 5.329, 9.503], [0.071, 2.704, 6.381], [8.96, 0.892, 5.404], [1.773, 4.385, 9.238], [2.06, 2.836, 11.501], [1.124, 5.958, 11.168], [1.04, 9.164, 10.61], [9.948, 10.167, 5.872], [8.339, 5.241, 7.208], [8.464, 3.611, 5.19], [7.308, 1.733, 8.742], [6.49, 0.438, 11.59], [1.492, 0.079, 9.988], [5.764, 10.174, 14.005], [4.161, 2.634, 6.374], [5.199, 0.071, 7.523], [8.218, 5.172, 5.589], [0.951, 0.298, 5.87], [2.693, 2.35, 5.702], [10.4, 7.28, 5.59], [2.547, 5.174, 7.133], [3.906, 0.121, 8.501], [10.406, 8.558, 9.588], [8.208, 7.57, 8.489], [5.4, 6.366, 7.056], [3.919, 6.022, 5.006], [6.625, 0.3, 8.23], [1.715, 1.569, 8.031], [2.942, 2.079, 10.331], [4.995, 1.237, 6.397], [9.597, 8.398, 8.22], [3.162, 4.442, 8.461], [3.12, 7.67, 6.934], [1.366, 6.71, 5.188], [5.866, 4.399, 9.819], [0.12, 2.652, 20.365], [1.824, 9.684, 23.99], [1.825, 6.186, 23.994], [7.689, 1.578, 15.302], [4.061, 4.212, 19.89], [1.822, 2.684, 23.991], [5.801, 0.632, 15.813], [7.081, 5.796, 16.651], [4.062, 0.863, 19.75], [0.148, 9.679, 17.658], [5.259, 2.618, 20.291], [3.712, 0.938, 15.078], [2.731, 5.886, 19.49], [4.229, 4.437, 21.981], [2.884, 4.165, 11.931], [9.478, 4.442, 21.98], [2.974, 7.935, 23.566], [7.692, 7.965, 18.419], [8.041, 5.986, 19.82], [9.482, 7.934, 21.981], [10.211, 7.133, 18.134], [2.971, 0.935, 23.563], [6.749, 0.937, 22.177], [9.093, 0.236, 16.628], [0.388, 9.684, 22.461], [5.639, 6.186, 22.465], [3.73, 7.721, 19.855], [9.197, 7.874, 19.828], [9.475, 0.941, 21.978], [1.504, 4.437, 22.176], [9.515, 9.688, 23.929], [9.513, 2.689, 23.931], [8.107, 3.01, 19.874], [9.516, 6.186, 23.936], [7.822, 0.812, 18.205], [5.043, 0.457, 17.907], [9.342, 8.893, 13.287], [9.409, 4.494, 19.956], [6.753, 4.438, 22.175], [2.974, 9.608, 20.112], [5.331, 2.755, 16.281], [0.078, 6.265, 20.419], [4.225, 0.936, 21.981], [7.076, 6.186, 23.994], [4.266, 9.687, 23.938], [2.757, 2.631, 20.095], [6.635, 9.702, 18.639], [8.22, 0.937, 23.562], [0.389, 4.468, 18.494], [4.266, 6.184, 23.934], [8.225, 7.935, 23.565], [1.508, 7.936, 22.175], [2.971, 4.434, 23.565], [7.072, 2.688, 23.992], [6.756, 7.935, 22.177], [5.635, 2.687, 22.464], [7.074, 9.685, 23.991], [8.972, 1.259, 19.815], [1.57, 5.97, 16.757], [5.636, 9.685, 22.466], [9.407, 3.641, 14.149], [10.13, 1.586, 18.099], [0.386, 2.687, 22.462], [9.433, 9.459, 15.119], [8.223, 4.437, 23.564], [1.5, 0.936, 22.174], [1.289, 2.588, 18.675], [0.388, 6.187, 22.465], [2.985, 3.459, 17.741], [6.459, 6.356, 18.586], [4.231, 7.942, 21.984], [4.262, 2.686, 23.933], [9.061, 2.043, 14.267], [0.244, 5.696, 14.687], [4.278, 3.943, 16.726], [7.043, 9.799, 16.513], [3.363, 2.228, 14.102], [7.368, 6.467, 12.466], [5.144, 4.691, 18.143], [4.937, 2.614, 13.311], [4.538, 5.437, 15.708], [8.252, 9.742, 20.077], [6.162, 5.772, 15.222], [0.314, 9.487, 20.212], [2.194, 0.699, 18.464], [6.246, 7.186, 14.453], [5.139, 7.917, 18.46], [9.299, 6.956, 13.442], [2.099, 1.91, 12.863], [1.395, 9.62, 18.826], [5.256, 6.107, 20.325], [6.627, 4.638, 13.867], [5.497, 9.915, 20.332], [10.234, 1.466, 15.295], [1.15, 6.237, 18.293], [2.1, 8.023, 18.488], [2.999, 3.474, 15.128]]}, "structure_after_r2SCAN": {"cell_angstrom": [10.5, 10.5, 29.0], "elements": "O Si O Si O O O Si Si Si Si O O O O O O O Si O O O O O O O O Si Si O O O Si Si Si Si O O O O O Si O Si Si O O Si O O O Si Si Si O O Si O O O O O O O O O O Si Si O O Si O O O O Hf O Hf O Hf O O O O O O O Hf O O O O Hf O Hf Hf Hf Hf Hf O O O O O O O O Hf Hf O O O O O O O O Hf Hf O O Hf O Hf O O Hf O Hf O Hf O O Hf O Hf O Hf Hf O Hf O O V Ca V O V Ca O O O O V O O O O O O V O O O O V O O", "tags": "1110001101110111100011001101110100101100111100011110000000010000010000011221121111111212211212212211222212111121112221121222222221121121221211221111111111111111111111111", "positions_angstrom": [[1.942, 6.041, 13.626], [6.047, 9.487, 12.33], [6.27, 2.894, 9.194], [8.991, 2.382, 6.109], [5.299, 9.043, 7.008], [9.316, 6.219, 5.023], [4.794, 8.785, 11.569], [7.808, 1.142, 11.509], [4.609, 7.704, 7.591], [0.516, 4.761, 10.187], [6.029, 3.313, 12.651], [2.393, 8.243, 10.348], [9.418, 9.768, 7.37], [8.918, 0.6, 12.576], [7.056, 5.462, 9.546], [3.704, 6.442, 11.541], [4.447, 4.971, 9.289], [3.86, 3.095, 7.896], [1.38, 1.75, 6.468], [6.755, 5.609, 5.015], [0.474, 3.296, 10.979], [4.62, 7.671, 9.209], [10.026, 8.776, 5.022], [5.055, 3.831, 5.756], [5.766, 4.314, 11.391], [8.301, 1.421, 9.981], [8.08, 2.36, 7.463], [3.89, 7.795, 10.673], [2.378, 5.684, 12.176], [0.459, 9.078, 12.04], [10.437, 7.407, 7.22], [7.375, 2.525, 12.246], [5.292, 5.45, 5.689], [2.692, 6.386, 6.04], [2.618, 0.923, 9.194], [8.342, 5.941, 8.648], [7.366, 8.512, 12.248], [9.652, 5.323, 9.465], [0.071, 2.704, 6.381], [8.96, 0.892, 5.404], [1.777, 4.406, 9.234], [1.992, 2.78, 11.431], [1.054, 5.901, 11.179], [1.063, 9.11, 10.576], [9.948, 10.167, 5.872], [8.339, 5.241, 7.208], [8.464, 3.611, 5.19], [7.317, 1.713, 8.717], [6.485, 0.242, 11.367], [1.559, 0.042, 10.023], [5.727, 10.022, 13.792], [4.161, 2.634, 6.374], [5.199, 0.071, 7.523], [8.218, 5.172, 5.589], [0.951, 0.298, 5.87], [2.693, 2.35, 5.702], [10.4, 7.28, 5.59], [2.547, 5.174, 7.133], [3.906, 0.121, 8.501], [10.362, 8.597, 9.591], [8.208, 7.57, 8.489], [5.4, 6.366, 7.056], [3.919, 6.022, 5.006], [6.625, 0.3, 8.23], [1.715, 1.569, 8.031], [2.948, 2.108, 10.269], [4.995, 1.237, 6.397], [9.597, 8.398, 8.22], [3.162, 4.442, 8.461], [3.12, 7.67, 6.934], [1.366, 6.71, 5.188], [5.864, 4.354, 9.771], [-0.102, 2.151, 20.044], [1.603, 9.175, 23.663], [1.604, 5.678, 23.668], [7.642, 1.242, 15.141], [3.854, 3.711, 19.583], [1.602, 2.175, 23.664], [5.696, 0.296, 15.66], [6.912, 5.456, 16.396], [3.841, 0.37, 19.441], [-0.063, 9.186, 17.379], [5.035, 2.115, 19.951], [3.588, 0.602, 14.822], [2.525, 5.389, 19.201], [4.008, 3.928, 21.654], [2.777, 4.09, 11.963], [9.258, 3.933, 21.653], [2.754, 7.426, 23.239], [7.503, 7.492, 18.123], [7.858, 5.513, 19.522], [9.262, 7.425, 21.654], [10.025, 6.618, 17.785], [2.751, 0.426, 23.236], [6.529, 0.428, 21.85], [8.921, -0.181, 16.38], [0.168, 9.176, 22.134], [5.419, 5.677, 22.138], [3.53, 7.231, 19.542], [9.024, 7.387, 19.49], [9.255, 0.432, 21.651], [1.283, 3.928, 21.849], [9.295, 9.18, 23.602], [9.293, 2.18, 23.604], [7.874, 2.551, 19.568], [9.296, 5.677, 23.61], [7.554, 0.405, 17.916], [4.839, 0.002, 17.603], [9.281, 8.62, 13.039], [9.2, 3.999, 19.632], [6.533, 3.929, 21.848], [2.763, 9.11, 19.794], [5.211, 2.405, 15.99], [-0.101, 5.758, 20.072], [4.005, 0.427, 21.654], [6.856, 5.677, 23.667], [4.045, 9.178, 23.612], [2.521, 2.147, 19.806], [6.449, 9.218, 18.343], [8.0, 0.428, 23.236], [0.185, 3.944, 18.167], [4.045, 5.675, 23.607], [8.005, 7.426, 23.238], [1.288, 7.427, 21.848], [2.751, 3.925, 23.238], [6.852, 2.179, 23.665], [6.536, 7.426, 21.85], [5.415, 2.178, 22.138], [6.854, 9.176, 23.664], [8.733, 0.802, 19.522], [1.457, 5.412, 16.513], [5.416, 9.176, 22.139], [9.399, 3.34, 14.065], [9.914, 1.079, 17.827], [0.166, 2.178, 22.135], [9.298, 9.074, 14.87], [8.003, 3.928, 23.237], [1.28, 0.427, 21.847], [1.093, 2.085, 18.372], [0.168, 5.678, 22.138], [2.86, 2.933, 17.479], [6.268, 5.898, 18.326], [4.01, 7.433, 21.657], [4.042, 2.177, 23.606], [9.032, 1.742, 14.152], [0.09, 5.492, 14.554], [4.1, 3.539, 16.457], [6.9, 9.364, 16.227], [3.27, 1.921, 13.896], [7.198, 6.248, 12.323], [4.964, 4.255, 17.868], [4.818, 2.36, 13.064], [4.324, 5.115, 15.524], [8.076, 9.271, 19.731], [5.923, 5.51, 15.027], [0.129, 8.945, 19.905], [1.993, 0.206, 18.157], [6.004, 6.914, 14.216], [4.94, 7.441, 18.155], [9.196, 6.688, 13.144], [1.976, 1.712, 12.676], [1.206, 9.11, 18.525], [5.038, 5.622, 20.021], [6.524, 4.356, 13.784], [5.284, 9.419, 20.01], [10.195, 1.072, 15.118], [0.964, 5.718, 18.023], [1.903, 7.517, 18.178], [2.85, 3.162, 14.912]]}, "run_times": ["melt and quench of 2 cells with the learned potential PET-MAD, 64 runs (169 atoms): 3,159 to 12,857 s each on 4 vCPUs (AMD EPYC, Intel Xeon).", "r²SCAN relaxation, 128 runs (169 atoms): 112 to 1,063 s each on 16 vCPUs (AMD EPYC, Intel Xeon).", "HSE06 single point, 4 runs (169 atoms): 953 to 1,256 s each on 16 vCPUs (AMD EPYC, Intel Xeon)."]}